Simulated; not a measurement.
{"formula": "Ca2AlTaO6", "space_group": "P2_1/c", "property": "spin–orbit splittings at the band edges", "method": {"name": "r²SCAN with spin–orbit coupling", "program": "dft", "known_error": "In our tests on 11 semiconductors with no atom heavier than tellurium, r²SCAN's split-off energies were typically 5% under the measured ones (in Carrier and Wei, arXiv:cond-mat/0403409), while its gaps are usually too narrow, and its spin splittings have had only one test against measurement (Sakano et al., arXiv:1205.3005)."}, "notes": ["The bands, and so the gap, were made self-consistent with spin–orbit coupling, with no atom moved.", "The crystal has an inversion, which with time reversal keeps every level twofold, so no band's spins are split.", "Coordinates of k are in the reciprocal axes of the conventional cell.", "The remaining notes are on the crystal's structure and ground state.", "In a wide-gap oxide of Ti, V, Nb, Ta, Mo or W, the gap in r²SCAN is typically 0 to 15% below the measured edge of absorption, by our tests."], "caution": "Some of these results are doubtful; see the notes after them.", "values": {"r²SCAN_gap_without_the_coupling_eV": 4.77, "r²SCAN_gap_with_the_coupling_eV": 4.68, "valence_top_at": "near k = (0.4, 0.35, −0.4)", "conduction_bottom_at": "Γ", "valence_spin_splitting_meV": 0, "valence_spin_splitting_coefficient_α_eV_Å": 0, "conduction_spin_splitting_meV": 0, "conduction_spin_splitting_coefficient_α_eV_Å": 0}, "structure": {"cell": {"a": 5.362, "b": 5.424, "c": 9.298, "beta": 125.08}, "sites": [["Ca", "4e", 0.2416, 0.0359, 0.749], ["Al", "2a", 0, 0, 0], ["Ta", "2d", 0.5, 0, 0.5], ["O", "4e", 0.1707, 0.2174, 0.4628], ["O", "4e", 0.2449, 0.7091, 0.4622], ["O", "4e", 0.317, 0.0162, 0.2451]], "relaxed_in": "r²SCAN", "starting_structure": "a calculated one from the Open Quantum Materials Database"}, "ground_state": {"method": "r²SCAN", "program": "dft", "energy_above_hull_meV_per_atom": 0, "magnetic_order": "none"}, "notes_on_the_results": {"notes": ["Without the coupling, the conduction edge at Γ has three levels within 122 meV. With it, the second pair of levels there lies 64 meV higher than the first, and the third 332 meV higher. The closest fit to one threefold level has a split-off energy of 286 meV, with the reverse of the coupling's sign in p orbitals. That doesn't count as a value, since without the coupling another level lies only 259 meV beyond them, and may be among those pairs.", "Without the coupling, the valence edge isn't a threefold level that lies clear of the other bands, so it gets no split-off energy."]}, "run_times": {"this_property": ["r²SCAN+SOC single point with band energies (20 atoms, 36 k-points, with a search for the band edges): 8.4 min on 16 vCPUs (AMD EPYC)."]}}